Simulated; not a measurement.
{"formula": "Sr2CuAl", "space_group": "R3m", "property": "magnetic ground state among collinear orders", "method": {"name": "r²SCAN+rVV10", "program": "dft", "known_error": "On metals with no moment on V to Ni or in an f shell in our tests, it told rightly whether a magnet has a net moment or is an antiferromagnet in 4 of 7, gave moments to 7 of 18 that have no magnetic order, and made weak magnets' moments several times too large. Its competing phases and elements may have used any of our builds. Put on one zero, their energies agreed within 0.13 meV per atom in nine of ten, but about one magnetic run in fifty ended in another state."}, "notes": ["The polarisation is averaged over about 0.1 eV."], "caution": "Some of these results are doubtful; see the notes after them.", "values": {"magnetic_order": "ferromagnetic", "kind_of_order_is_decided_in_this_method": false, "net_moment_μB_per_formula_unit": 0.3, "magnetisation_T": 0.026, "spin_polarisation_at_fermi_level_percent": 28, "list_of_orders": [{"order": "parallel spins", "energy_meV_per_magnetic_atom": 0}, {"order": "no moments", "energy_meV_per_magnetic_atom": 9.6}]}, "structure": {"cell": {"a": 4.396, "c": 24.184}, "sites": [["Sr", "3a", 0, 0, 0], ["Sr", "3a", 0, 0, 0.174], ["Cu", "3a", 0, 0, 0.4201], ["Al", "3a", 0, 0, 0.7536]], "relaxed_in": "r²SCAN+rVV10", "starting_structure": "a calculated one from the Alexandria database"}, "ground_state": {"method": "r²SCAN+rVV10", "program": "dft", "energy_above_hull_meV_per_atom": 69}, "notes_on_the_results": {"notes": ["By their coarse meshes of k-points, the list's energies can be several meV off.", "The magnetic order is undecided, since no order with opposed spins was tried. The values are for parallel spins. The moment lies between the atoms. DFT often gives a metal weak moments that the real one lacks, so this one's may not be real.", "This is the lowest state found from two collinear starts. The list's distances and energies, per magnetic atom, are from rougher runs with fewer k-points, on the structure relaxed from parallel spins. With the two compared states relaxed and with the full k-points, the best other state lies 8.9 meV per magnetic atom higher. Most of the moment lies outside the spheres of the atoms that count as magnetic, so these energies aren't couplings between those atoms' spins. The atoms that count as magnetic here are half of the Sr."]}}